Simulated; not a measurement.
{"material": "perovskite BaTiO₃ with 7 Ca for Ba in 8 formula units, with its cations in a quasi-random order, stress-free", "wanted": "its permittivity, soft modes and gap, as a capacitor's dielectric", "series": ["perovskite BaTiO₃ with n times 1 Ca for Ba, with its cations in a quasi-random order, stress-free: the share changes", "perovskite ATiO₃ with 7 Ca for A in 8 formula units, with its cations in a quasi-random order, stress-free: A changes"], "method": "Plane-wave PAW DFT in VASP 6.6.1 (a patched build, r10), at 0 K and without spin, in a neutral periodic cell, BaCa₇Ti₈O₂₄. It has a cutoff of 600 eV, mostly the GW potentials, a correction for Pulay stress, and 8 k-points, moved a quarter of a step off Γ. Its cations' order is the one in that cell whose pair correlations are nearest to a random alloy's. The learned potential PET-MAD searched for distortions from 34 shaken starts, and PBEsol relaxed its lowest minimum. Each functional relaxed the atoms and the lattice itself, and went on downhill wherever a vibration at Γ was unstable, alone or with a strain, whose stiffness was taken from the learned potential. So only distortions with this cell's period were tried. Force constants are by central differences: along all 117 directions in PBEsol, and along the soft and polar ones (16 in r²SCAN+rVV10 and 15 in the LDA) in the others, with PBEsol's between the rest. Optical permittivities and Born charges are by perturbation theory, which VASP doesn't have for meta-GGAs. So each permittivity that is labelled r²SCAN+rVV10 has that functional's structure and forces, but PBEsol's optical part and Born charges on that structure. For fields of 1 MV/cm, the atoms are relaxed at fixed strain under the field's forces on their zero-field Born charges, with the symmetry that the field leaves. Gaps are on a finer mesh through Γ. A hybrid's is for the r²SCAN+rVV10 structure, as PBEsol's gap there plus the hybrid's change from it on a coarse mesh. The dielectric-dependent hybrid is PBE0 with its share of exact exchange set to 1 over PBEsol's mean optical permittivity there.", "definitions": "Permittivities are relative and at fixed strain, for one domain with classical ions at 0 K, and have no part from moving walls, hopping defects or carriers. a, b and c are the conventional axes of the ideal perovskite structure, as this cell deforms them. Where it shears them, values along a, b and c are along the three perpendicular directions that lie nearest to them. A mean is a third of the trace. A numerical range is for every force constant being 0.1 eV/Å² stiffer or softer, and a permittivity is given as over a value where a direction that carries a dipole is too flat to resolve. The permittivity between two fields is the change in electric displacement over the change in field, each applied to the relaxed cell. An axis's soft mode is the lowest transverse vibration that gives at least a tenth of the ions' permittivity along it, or else the one that gives most. Where several give about a tenth, a slight change in the forces can change which that is. A negative frequency is an imaginary one. A polar distortion is one that allows a polarisation which the ions on their ideal sites wouldn't, and may be only a dopant's off-centring. Shifts are from the nearest ideal sites, less the anions' mean shift. Their polarisation has no part from the electrons, and includes that of the atoms that move around a dopant or vacancy, which isn't ferroelectricity. Space groups hold within 0.012 Å, and coordinations are Hoppe's effective ones. A cell's framework is the bonds of the cations on Ti's sites, up to 1.3 times each one's mean length. The cell counts as its phase while it keeps most of the ideal framework's bonds, gains few others, and keeps roughly its shape, so it may be tilted, distorted, or rebuilt around a dopant.", "known_errors": ["Against measurements, where the first method is judged by marks that were set beforehand. In these checks alone, a cell with any polar distortion counts as having a 1/ε of 0, since none of the measured crystals is ferroelectric.", "1/ε of titanates and KTaO₃ at room temperature, in r²SCAN+rVV10, PBEsol and the LDA: 5 values are off by a mean 46%, 61% and 32%, or with signs −43%, −61% and −12% (mark 20%). That misses. Scored again afterwards, with each polar cell's own permittivity: 5 values are off by a mean 36%, 42% and 32%, or with signs −33%, −41% and −12%.", "1/ε of rutile, titanates and BaZrO₃ under 50 K, in r²SCAN+rVV10, PBEsol and the LDA: 6 values are off by a mean 32%, 49% and 31%, or with signs −27%, −49% and −2.7% (mark 20%). That misses.", "1/ε between undoped oxides or their axes, in r²SCAN+rVV10, PBEsol and the LDA: 20 changes are off by 23%, 24% and 26% of their mean size (mark 50%); the sign is right in 20, 20 and 20 of 20 (mark 80%). That passes. Scored again afterwards, with each polar cell's own permittivity: 20 changes are off by 24%, 26% and 26% of their mean size; the sign is right in 20, 19 and 20 of 20.", "1/ε with doping or alloying, in rutile, perovskites and MgO, where Al in rutile has only a sign, in r²SCAN+rVV10, PBEsol and the LDA: 7 changes are off by 132%, 122% and 136% of their mean size (mark 50%); the sign is right in 8, 5 and 7 of 10 (mark 80%). That misses. Scored again afterwards, with each polar cell's own permittivity: 7 changes are off by 62%, 72% and 63% of their mean size; the sign is right in 8, 6 and 7 of 10.", "Whether a crystal, alloy or strained film is ferroelectric when cold, in r²SCAN+rVV10, PBEsol and the LDA: it's right in 17, 15 and 17 of 19 (mark 80%). That passes.", "SrTiO₃'s permittivity between ±1 MV/cm at room temperature, from a fit that is probably extrapolated, and which of two directions in rutile a field lowers more, in r²SCAN+rVV10, PBEsol and the LDA: 1 value is off by 39%, 54% and 17%, or with signs 39%, 54% and 17% (mark 30%); the sign is right in 1, 1 and 1 of 1 (mark 100%). That misses.", "Undoped oxides' soft modes at room temperature, in r²SCAN+rVV10, PBEsol and the LDA: 11 values are off by a mean 17%, 27% and 15%, or with signs −14%, −27% and −9% (mark 15%). That misses.", "Undoped oxides' lattice constants at room temperature, in r²SCAN+rVV10, PBEsol and the LDA: 12 values are off by a mean 0.2%, 0.3% and 1.2%, or with signs −0.2%, −0.3% and −1.2% (mark 0.5%). That passes.", "Undoped oxides' optical permittivity, which for the first method is PBEsol's on its structure, in r²SCAN+rVV10, PBEsol and the LDA: 7 values are off by a mean 15%, 16% and 15%, or with signs 15%, 16% and 15% (mark 10%). That misses.", "Undoped oxides' gaps, mostly optical ones, in HSE06, the dielectric-dependent hybrid, r²SCAN+rVV10, PBEsol and the LDA: 18 values are off by a mean 8%, 6%, 29%, 42% and 40%, or with signs −2.6%, 3.0%, −29%, −42% and −40% (mark 10%); 11 changes are off by 38%, 20%, 38%, 48% and 43% of their mean size (mark 50%); the sign is right in 10, 11, 10, 9 and 10 of 11 (mark 80%). That passes.", "A ferroelectric cell's permittivity is that of one frozen domain. So a dopant or strain that makes it more polar can lower it here, and yet raise it at room temperature, by bringing the Curie point nearer. No such permittivity has a check against measurements.", "A finer k-mesh moved a soft mode's force constant by up to 0.1 eV/Å² in rutile, anatase and SrTiO₃, which is about 3% of a permittivity of 100, and 30% of one of 1,000. Equivalent axes can differ by as much. Four cases were repeated whole on finer meshes, which moved their gaps by under 1%.", "In the first 63 repeats in Quantum ESPRESSO, with other potentials, PBEsol's 1/ε differed by a median 3%. Soft crystals differed more: KTaO₃'s permittivity was about 330 here and 2,500 there, and BaO's 109 and 75.", "A doped cell is one arrangement, and not an average over them. So the arrangement, and the cell's shape, can decide the sign of a change, and of a trend with the share.", "The learned potential slightly favours polar forms. Of the first 135 cells that were searched again from another seed, two ended lower, by 1 and 4 meV per formula unit. "], "doubts": ["Some of these results are doubtful; see the notes after them."], "static_permittivity_along_a_b_c": {"r²SCAN+rVV10": [219, 67.4, 77.5], "PBEsol": [194, 54.1, 62.6], "LDA": [167, 56.8, 65.8]}, "principal_static_permittivities": {"r²SCAN+rVV10": [43.5, 101, 219], "PBEsol": [38.0, 78.8, 194], "LDA": [40.9, 81.7, 167]}, "optical_permittivity_along_a_b_c": {"PBEsol on the r²SCAN+rVV10 structure": [6.06, 5.71, 5.79], "PBEsol": [6.01, 5.66, 5.73], "LDA": [6.12, 5.81, 5.87]}, "along a (the most polarisable axis in PBEsol)": {"static_permittivity's_numerical_range": {"r²SCAN+rVV10": [184, 276], "PBEsol": [165, 241], "LDA": [144, 202]}, "permittivity_between_fields_of_±1_MV_per_cm": {"r²SCAN+rVV10": 283, "PBEsol": 278, "LDA": 289}, "polarisation_gained_in_each_field_uC_per_cm2": {"r²SCAN+rVV10": [24.97, 24.97], "PBEsol": [24.53, 24.53], "LDA": [25.53, 25.53]}, "energy_stored_in_each_field_J_per_cm3": {"r²SCAN+rVV10": [10.73, 10.73], "PBEsol": [10.8, 10.8], "LDA": [8.69, 8.69]}}, "soft_mode_along_a_b_c_per_cm": {"r²SCAN+rVV10": [56, 56, 56], "PBEsol": [56, 66, 66], "LDA": [58, 61, 61]}, "its_share_of_the_ions'_permittivity": {"r²SCAN+rVV10": [0.71, 0.35, 0.17], "PBEsol": [0.67, 0.23, 0.15], "LDA": [0.65, 0.22, 0.18]}, "the_cell's_lowest_and_highest_optical_vibration_per_cm": {"PBEsol": [56, 810]}, "gap_eV": {"r²SCAN+rVV10": 2.83, "PBEsol": 2.47, "LDA": 2.42, "HSE06": 3.99, "dielectric-dependent hybrid": 4.01}, "dielectric-dependent_hybrid's_share_of_exact_exchange": 0.171, "space_group": {"r²SCAN+rVV10": "Pm, with a polar distortion", "PBEsol": "Pm, with a polar distortion", "LDA": "Pm, with a polar distortion"}, "a_b_c_A": {"r²SCAN+rVV10": [3.825, 3.857, 3.872], "PBEsol": [3.816, 3.855, 3.871], "LDA": [3.786, 3.806, 3.829]}, "angles_deg": {"r²SCAN+rVV10": [90.2, 90.0, 90.0], "PBEsol": [90.2, 90.0, 90.0], "LDA": [90.1, 90.0, 90.0]}, "volume_per_formula_unit_A3": {"r²SCAN+rVV10": 57.12, "PBEsol": 56.94, "LDA": 55.19}, "mean_polar_shift_of_Ti_along_a_b_c_A": {"r²SCAN+rVV10": [0.0, -0.124, 0.105], "PBEsol": [0.0, -0.133, 0.114], "LDA": [0.0, -0.116, 0.101]}, "mean_angle_at_the_anions_that_join_octahedra_deg": {"r²SCAN+rVV10": 157.1, "PBEsol": 156.5, "LDA": 156.2}, "what_explains_them_in_r²SCAN+rVV10": {"by_element": {"Ca": {"mean_bond_A": 2.482, "shortest_bond_A": 2.311, "coordination": 7.7, "largest_shift_A": 0.46, "mean_PBEsol_born_charge_along_a_b_c_e": [2.53, 2.53, 2.55]}, "Ba": {"mean_bond_A": 2.779, "shortest_bond_A": 2.655, "coordination": 11.8, "largest_shift_A": 0.08, "mean_PBEsol_born_charge_along_a_b_c_e": [2.66, 2.68, 2.83]}, "Ti": {"mean_bond_A": 1.937, "shortest_bond_A": 1.828, "coordination": 5.5, "largest_shift_A": 0.2, "mean_PBEsol_born_charge_along_a_b_c_e": [6.67, 6.05, 6.16]}, "O": {"largest_shift_A": 0.43, "mean_PBEsol_born_charge_along_a_b_c_e": [-3.07, -2.87, -2.92]}}, "framework's_bonds": {"ideal": 48, "lost": 0, "new": 0}, "valence_edge": {"over_the_mean_potential_at_the_oxygen_cores_eV": 122.06, "elements'_shares": {"O": 0.98}}, "conduction_edge": {"over_the_mean_potential_at_the_oxygen_cores_eV": 124.89, "elements'_shares": {"Ti": 0.91, "O": 0.06}}}, "changes": {"from": "perovskite BaTiO₃, stress-free", "1000 over the mean static permittivity": {"r²SCAN+rVV10": -12.2, "PBEsol": -8.2, "LDA": -0.8, "methods_agree_on_the_sign": "yes"}, "the permittivity between fields of ±1 MV/cm along the most polarisable axis": {"r²SCAN+rVV10": 229.6, "PBEsol": 211.6, "LDA": 30.0, "methods_agree_on_the_sign": "yes"}, "the gap, in eV": {"r²SCAN+rVV10": 0.08, "PBEsol": 0.15, "LDA": 0.29, "HSE06": 0.12, "dielectric-dependent hybrid": 0.13, "methods_agree_on_the_sign": "yes"}}, "r²SCAN+rVV10_structure": {"cell_A": [[7.651, 0.0, 0.0], [0.0, 7.714, -0.01], [0.0, -0.01, 7.743]], "fractional_positions": {"Ca": "0.0000 0.9587 0.0005; 0.0000 0.0027 0.5455; 0.0000 0.4954 0.9996; 0.5000 0.9816 0.0069; 0.5000 0.9989 0.4998; 0.5000 0.4991 0.0344; 0.5000 0.4488 0.4987", "Ba": "0.0000 0.4994 0.4994", "Ti": "0.2453 0.2341 0.2488; 0.2521 0.2438 0.7652; 0.2529 0.7478 0.2600; 0.2602 0.7405 0.7560; 0.7547 0.2341 0.2488; 0.7479 0.2438 0.7652; 0.7471 0.7478 0.2600; 0.7398 0.7405 0.7560", "O": "0.2765 0.2973 0.9962; 0.0000 0.2870 0.2175; 0.2252 0.0039 0.1962; 0.2301 0.2147 0.4923; 0.0000 0.2868 0.7685; 0.2157 0.0071 0.7878; 0.2845 0.7220 0.9948; 0.0000 0.7232 0.2103; 0.2904 0.5091 0.2803; 0.2240 0.7987 0.4951; 0.0000 0.7260 0.7776; 0.2884 0.5065 0.7099; 0.7235 0.2973 0.9962; 0.5000 0.2194 0.2631; 0.7748 0.0039 0.1962; 0.7699 0.2147 0.4923; 0.5000 0.2154 0.7215; 0.7843 0.0071 0.7878; 0.7155 0.7220 0.9948; 0.5000 0.8007 0.2635; 0.7096 0.5091 0.2803; 0.7760 0.7987 0.4951; 0.5000 0.8060 0.7276; 0.7116 0.5065 0.7099"}}, "notes_on_the_results": {"doubts": ["In r²SCAN+rVV10 a vibration that carries a dipole is so soft that the static permittivity along a (the most polarisable axis in PBEsol) is uncertain by more than 20%.", "In r²SCAN+rVV10, PBEsol and the LDA a field of 1 MV/cm seems to switch the cell to another polarisation or form, which may even lie slightly lower, so the permittivity between the fields includes that jump, and may not be reversible.", "In r²SCAN+rVV10, PBEsol and the LDA the cell is polar, so its permittivity may be a frozen ferroelectric's, and far from that at room temperature."]}, "run_times": ["a search with the learned potential PET-MAD, 3 runs (20 to 40 atoms): 81 to 278 s each on 16 vCPUs (AMD EPYC).", "PBEsol relaxation in VASP, 2 runs (40 atoms): 359 to 420 s each on 32 vCPUs (AMD EPYC, Intel Xeon).", "PBEsol forces on displaced atoms in VASP, 8 runs (40 atoms): 1,271 to 2,285 s each on 32 vCPUs (AMD EPYC, Intel Xeon).", "r²SCAN+rVV10 relaxation in VASP (40 atoms): 1,150 s on 32 vCPUs (AMD EPYC).", "PBEsol permittivity and Born charges by perturbation theory in VASP, 2 runs (40 atoms): 2,222 to 2,700 s each on 32 vCPUs (AMD EPYC, Intel Xeon).", "r²SCAN+rVV10 forces on displaced atoms in VASP, 5 runs (40 atoms): 808 to 1,259 s each on 32 vCPUs (AMD EPYC, Intel Xeon).", "r²SCAN+rVV10 relaxation under constant forces in VASP, 4 runs (40 atoms): 1,138 to 1,596 s each on 32 vCPUs (AMD EPYC).", "r²SCAN+rVV10 levels on a fine mesh in VASP (40 atoms): 714 s on 32 vCPUs (AMD EPYC).", "PBEsol relaxation under constant forces in VASP (40 atoms): 955 s on 32 vCPUs (AMD EPYC).", "PBEsol levels on a fine mesh in VASP, 2 runs (40 atoms): 603 to 612 s each on 32 vCPUs (AMD EPYC).", "LDA relaxation in VASP (40 atoms): 328 s on 32 vCPUs (AMD EPYC).", "LDA forces on displaced atoms in VASP (40 atoms): 1,786 s on 32 vCPUs (AMD EPYC).", "LDA permittivity and Born charges by perturbation theory in VASP (40 atoms): 1,520 s on 32 vCPUs (AMD EPYC).", "LDA relaxation under constant forces in VASP, 2 runs (40 atoms): 274 to 1,223 s each on 32 vCPUs (AMD EPYC).", "LDA levels on a fine mesh in VASP (40 atoms): 342 s on 32 vCPUs (Intel Xeon).", "HSE06 single point in VASP, 3 runs (20 to 40 atoms): 410 to 1,017 s each on 32 vCPUs (AMD EPYC).", "dielectric-dependent hybrid single point in VASP (40 atoms): 544 s on 32 vCPUs (Intel Xeon).", "PBEsol relaxation in VASP, 6 runs (20 atoms): 103 to 265 s each on 16 vCPUs (AMD EPYC, Intel Xeon).", "PBEsol forces on displaced atoms in VASP, 4 runs (20 atoms): 582 to 845 s each on 16 vCPUs (AMD EPYC).", "r²SCAN+rVV10 relaxation in VASP, 2 runs (20 atoms): 628 to 630 s each on 16 vCPUs (AMD EPYC).", "PBEsol permittivity and Born charges by perturbation theory in VASP, 2 runs (20 atoms): 872 to 1,120 s each on 16 vCPUs (AMD EPYC, Intel Xeon).", "r²SCAN+rVV10 forces on displaced atoms in VASP, 5 runs (20 atoms): 498 to 1,066 s each on 16 vCPUs (AMD EPYC, Intel Xeon).", "LDA relaxation in VASP, 2 runs (20 atoms): 141 to 174 s each on 16 vCPUs (AMD EPYC, Intel Xeon).", "LDA forces on displaced atoms in VASP, 3 runs (20 atoms): 151 to 623 s each on 16 vCPUs (AMD EPYC).", "PBEsol levels on a fine mesh in VASP, 2 runs (20 atoms): 107 to 291 s each on 16 vCPUs (AMD EPYC, Intel Xeon)."]}